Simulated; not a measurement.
{"formula": "WTe2", "space_group": "Cm", "property": "relaxed structure and ground state", "method": {"name": "PBE+U (U = 6.2 eV on W)", "program": "dft", "in_general": "The crystal is relaxed with density functional theory in a plane-wave PAW code, using PBE+U, with spin. That is PBE, a GGA functional, with Dudarev's U of 2.4 eV on V, 2.8 eV on Cr, 3.9 eV on Mn, 3.5 eV on Fe, 3.32 eV on Co, 6.2 eV on Ni, 4.38 eV on Mo and 6.2 eV on W. DFT starts from a learned potential's guess (PET-MAD or PET-OMat) where that lies near the starting structure, and from the starting structure too where the guess goes far. A few collinear magnetic orders are tried wherever a moment survives, and the relaxation keeps the starting symmetry unless such an order, or an order of the orbitals, lowers it. All this is at 0 K, for perfectly ordered crystals, without zero-point energy, spin–orbit coupling or long-range dispersion forces. Each U acts on the metal's d orbitals, made orthogonal to its neighbours' orbitals. The values are those that Wang et al. use (2021, Sci. Rep. 11, 15496), but we refitted V's, Cr's and Fe's to measured enthalpies, since theirs act on other orbitals and are too strong on these. With a U the d electrons can settle in several states. So where a magnetic ion's electrons have a choice of orbitals, or a magnet has little or no gap, the DFT code searches for the lowest state within the cell. Where its orbitals have less symmetry than the crystal, the atoms are free to follow.", "caveats": ["The U was chosen for oxides and halides. In our tests with r²SCAN and its own U on 17 magnetic insulators of Cr to Ni with S, Se or Te, the gaps missed the measured ones by 0.6 eV on average with that U, and by 0.7 without. Those of Cr and Mn stayed too narrow, and those of FePS₃, La₂Co₂O₃Se₂ and NiS₂ became about 1 eV too wide. It also gave gaps of about 1.5 eV to NiS, which is probably a metal (Panda et al., arXiv:1311.7443), and to FeS as it relaxed from NiS's structure, though its real form has 0.04 (quoted by Ricci and Bousquet, arXiv:1511.01327).", "Spin–orbit coupling, which is left out, may narrow or close this gap. In our tests on 257 tellurides, pooled over methods from PBE and r²SCAN to hybrids and G₀W₀, it took 0.2 eV off the gap in the median, and up to 0.6."]}, "notes": ["The U was chosen for oxides and halides. In our tests with r²SCAN and its own U on 17 magnetic insulators of Cr to Ni with S, Se or Te, the gaps missed the measured ones by 0.6 eV on average with that U, and by 0.7 without. Those of Cr and Mn stayed too narrow, and those of FePS₃, La₂Co₂O₃Se₂ and NiS₂ became about 1 eV too wide. It also gave gaps of about 1.5 eV to NiS, which is probably a metal (Panda et al., arXiv:1311.7443), and to FeS as it relaxed from NiS's structure, though its real form has 0.04 (quoted by Ricci and Bousquet, arXiv:1511.01327)."], "caution": "Some of these results are doubtful; see the notes after them.", "structure": {"cell": {"a": 7.614, "b": 4.396, "c": 12.375, "beta": 101.98}, "sites": [["W", "2a", 0, 0, 0], ["W", "2a", 0.1561, 0, 0.4626], ["Te", "2a", 0.293, 0, 0.8805], ["Te", "2a", 0.5297, 0, 0.5822], ["Te", "2a", 0.7047, 0, 0.1128], ["Te", "2a", 0.7847, 0, 0.3498]], "relaxed_in": "PBE+U (U = 6.2 eV on W)", "starting_structure": "a calculated one from the Materials Project", "before_relaxation": {"space_group": "Pmn2_1", "cell": {"a": 3.519, "b": 6.302, "c": 15.006}, "sites": [["W", "2a", 0, 0.044, 0], ["W", "2a", 0, 0.6004, 0.4856], ["Te", "2a", 0, 0.2042, 0.3955], ["Te", "2a", 0, 0.3027, 0.8545], ["Te", "2a", 0, 0.648, 0.0901], ["Te", "2a", 0, 0.8577, 0.6312]]}}, "values": {"volume_Å3_per_atom": 33.77, "density_g_per_cm3": 7.2, "band_gap_eV": 0.22, "least_direct_gap_eV": 0.84, "magnetic_order": "ferrimagnetic", "net_spin_moment_μB_per_formula_unit": 0.0, "largest_atomic_spin_moment_μB": 2.69}, "notes_on_the_results": {"notes": ["Relaxed WTe₂: space group Cm, which is within 0.1 Å of space group R3m, 6 atoms in the primitive cell, 33.77 Å³ per atom, 7.20 g/cm³", "The crystal began in space group Pmn2_1 with 12 atoms in the primitive cell, and lost some of that symmetry.", "Neighbours: W1 has 6 Te (3 at 2.88 and 3 at 2.92 Å) [WTe₆ octahedron, angles 81 to 99°]. W2 has 6 Te (3 at 2.88 and 3 at 2.92 Å) [WTe₆ octahedron, angles 82 to 99°]. Te1 has 3 W at 2.92 Å. Te2 has 3 W at 2.92 Å. Te3 has 1 Te at 2.87 Å and 3 W at 2.88 Å. Te4 has 1 Te at 2.87 Å and 3 W at 2.88 Å.", "The strongest bonds, judged by their lengths, form layers, and the shortest contact between those is Te–Te at 4.40 Å.", "Formation energy: not given, since in PBE+U it is measured from an energy of W fitted to oxides and halides, which may not hold here. In our tests in r²SCAN+U such fitted energies put FeS₂, MoS₂, VN, WC and NiAl 0.3 to 0.6 eV per atom above their measured enthalpies.", "Energy above competing phases: not given, for the same reason.", "Magnetism: ferrimagnetic, with no net moment. Its opposed W moments are equal, as in an antiferromagnet, and it counts as ferrimagnetic only because no symmetry relates their sites. Spins are parallel out to 4.40 Å, and opposed in all of the W1–W2 pairs at 5.60 Å and in all at 6.98 Å. The moments within atomic spheres, whose radii are about 0.4 of each atom's shortest bond and so grow with it, are W1 2.69, W2 −2.69, Te2 0.23, Te3 −0.13, Te1 −0.23, Te4 0.13 μB.", "This is the lowest state found from 27 collinear starts. On one structure from earlier in the search, far from the final one, rougher runs with fewer k-points give the states these energies in meV per W, by the share of W–W pairs that are opposed: this order (none at 4.39 Å, all at 6.35 Å and all at 7.12 Å), −11.8; none at 4.39 Å, half at 6.35 Å and half at 7.12 Å, −0.9; parallel, 0; 2/3 at 4.39 Å, none at 6.35 Å and half at 7.12 Å, +90. With each relaxed and with the full k-points, this state lies 58 meV per W below parallel spins. The list leaves out further states, from +97 up.", "This order ends lower than in the list, after a relaxation that strains the crystal by up to 12.0% and shifts atoms by up to 0.36 Å.", "A start with parallel spins that is relaxed from this order's structure ends 0.1 meV per W above it. So the larger difference holds a change of structure, and isn't counted as a coupling of the spins.", "This order would keep the crystal's symmetry, but gains by a distortion that changes it, to which another order led.", "Occupations of the d shells' natural orbitals, out of 1 for each spin, with U = 6.2 eV on W: W1, majority 0.98, 0.97 × 2, 0.58 × 2 and minority 0.24 × 2, 0.04 × 3; W2, majority 0.98, 0.97 × 2, 0.58 × 2 and minority 0.24 × 2, 0.04 × 3.", "These electrons may settle in several states, and this is the lowest that a search found in this cell.", "Band gap (PBE+U): 0.22 eV, from the top of the valence bands at a point near k = (0.26, 0.09, 0.4) in the spin of the positive moments to the bottom of the conduction bands at the zone-boundary point k = (1, 0, 0) in the other. The least direct gap within one spin is 0.84 eV, at the zone-boundary point k = (0, 0, 0.5). Spin–orbit coupling, which is left out, may narrow or close this gap. In our tests on 257 tellurides, pooled over methods from PBE and r²SCAN to hybrids and G₀W₀, it took 0.2 eV off the gap in the median, and up to 0.6. Here k is in the reciprocal axes of the conventional cell."], "on_the_method": {"caveats": ["Formation energy: not given, since in PBE+U it is measured from an energy of W fitted to oxides and halides, which may not hold here. In our tests in r²SCAN+U such fitted energies put FeS₂, MoS₂, VN, WC and NiAl 0.3 to 0.6 eV per atom above their measured enthalpies.", "Its layers, chains or molecules are all but unbound in this functional, so its volume probably depends on where the relaxation stopped."]}}, "run_times": {"this_calculation": ["PBE+U single point, 4 runs (12 atoms, spin-polarised): from 1.9 min (30 k-points) to 7.1 min (150 k-points, light settings) on 4 vCPUs (AMD EPYC), summing to 20 min.", "PBE+U single point, 4 runs (spin-polarised): from 56 s (24 atoms, 56 k-points, light settings) to 3.4 min (12 atoms, 150 k-points, light settings) on 16 vCPUs, summing to 8.3 min.", "PBE+U search for the lowest filling of the orbitals, 4 runs (spin-polarised, light settings): from 31 s (12 atoms, 8 k-points) to 81 s (24 atoms, 6 k-points) on 4 vCPUs (AMD EPYC), summing to 3.3 min.", "PBE+U single point, 49 runs: from 15 s (12 atoms, 30 k-points, spin-polarised) to 1.8 min (24 atoms, 18 k-points, spin-polarised) on 4 vCPUs (AMD EPYC), summing to 36 min.", "PBE+U single point, 34 runs (spin-polarised, light settings): from 18 s (24 atoms, 48 k-points) to 1.9 min (24 atoms, 75 k-points) on 16 vCPUs, summing to 19 min.", "PBE+U relaxation, 34 runs (spin-polarised): from 23 s (12 atoms, 252 k-points, 2 steps) to 9.5 min (24 atoms, 48 k-points, 19 steps) on 16 vCPUs, summing to 61 min.", "PBE+U single point with band energies (6 atoms, 189 k-points, bands at 166 k-points, spin-polarised): 30 s on 16 vCPUs (Intel Xeon).", "PBE+U single point with band energies, 2 runs (6 atoms, 189 k-points, spin-polarised): 22 s (bands at 15 k-points) and 31 s (bands at 48 k-points) on 4 vCPUs (AMD EPYC).", "Together these used 28 vCPU-hours."]}}